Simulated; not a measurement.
{"fragment": "CH2CHCH2", "formula": "C3H5", "face": "NiSi₂(111)", "about": "Part of a network of reactions for the thermal atomic layer deposition of NiSi2 on itself. The slab was cut from the crystal at rev-vdW-DF2's lattice (a = 5.437 Å), and is 10.9 Å thick, with its lowest 50% of atoms held and Si outermost. In rev-vdW-DF2 it had the lowest surface energy of 18 endings of 9 low-index faces that aren't polar, each in its smallest cell, at chemical potentials midway between those of the film's equilibria with its two neighbouring solids. In rev-vdW-DF2's tests of this slab with Cl, CO and an adatom, a finer k-mesh than the energies' moved an energy of adsorption by up to 0.02 eV (2.5%), a wider cell (where the site was the same) by 0.009 eV (1.1%), and more held layers by 0.01 eV (1.2%), where the percentages are of those energies' mean size.", "method": "Plane-wave PAW DFT. rev-vdW-DF2 made the structures and vibrations, from starts that learned potentials proposed, and r²SCAN+rVV10, optB88-vdW and RPBE are single points on those structures. optB88-vdW is close kin to rev-vdW-DF2, so their agreement shows little, and RPBE has no dispersion, so it binds large fragments too weakly. A star marks what is adsorbed. Each fragment is alone in its cell on a clean face, where a film that grows is crowded and rough. Energies are electronic, with no zero-point energy unless they say so. The slab is Ni36Si72, with its lowest 54 atoms held, in a cell of 1.15 nm² by 27.5 Å, with a dipole correction. Its k-mesh is 2×2 shifted for structures and 3×3 shifted for energies, which are extrapolated from a Gaussian smearing of 0.2 eV. Each energy had a search for lower electronic states. rev-vdW-DF2's also tested for a magnet, and the other methods have spin only where it found one. Free molecules and solids were relaxed in rev-vdW-DF2 too, in cells and meshes of their own, and each method has one cutoff for them and the slab. Atoms count as bonded within 1.22 times the sum of their covalent radii plus 0.1 Å, and hollows of different stacking aren't told apart. Wavenumbers are with the slab held still, so by the reduced mass the stretch of a bond to one of its atoms is too low, by up to about half where that atom is much the lighter.", "search": "The learned potential PET-MAD relaxed 112 starts, which were made by docking it at random sites. It then tried 64 changes to the lowest. Another learned potential relaxed 144 more starts. DFT relaxed 5 of the proposed structures.", "known_errors": ["Against 9 binding energies of H, O and small molecules on Ru, Rh and Ir, derived from measurements, the mean absolute error was 0.33 eV (29% of the mean size) in rev-vdW-DF2, 0.49 (43%) in r²SCAN+rVV10, 0.33 (29%) in optB88-vdW and 0.29 (25%) in RPBE. In rev-vdW-DF2, all of them were too strong. RPBE's error is mostly that of NH₃ and two alkanes, which it binds too weakly or not at all. In rev-vdW-DF2, 7 differences between them of over 0.2 eV (0.61 on average) were 25% off, and 100% had the right sign. So rev-vdW-DF2 missed our pass mark (0.2 eV and 25%, with differences under 50% off and 85% right in sign). Trends between faces are barely tested. No measured case had a halogen, a precursor or a large ligand, or was on Mo or a compound.", "A random 75 early fragments were searched again, about three times as hard and from another seed. In rev-vdW-DF2 that found a state over 0.1 eV lower (3% of a mean formation energy) in 6 of them, by at most 0.8 eV. The larger ones among them had had about 50 to 65 starts on PET-MAD, where later ones have 112."], "formation_energy_eV": {"reaction": "3 CH4(g) → CH2CHCH2* + 3.5 H2(g)", "rev-vdW-DF2": 2.2, "r²SCAN+rVV10": 2.42, "optB88-vdW": 2.13, "RPBE": 3.16, "range": "1.03 eV, 42% of their mean size (0.29 eV without RPBE)", "signs": "agree"}, "in_rev-vdW-DF2": {"bonded": "C to 1 Si (×3)", "bonds_to_the_slab_Å": {"C1–Si(s)": [1.94], "C4–Si(s)": [2.06], "C6–Si(s)": [1.94]}, "own_bonds_Å": {"C1–H2": 1.1, "C1–H3": 1.1, "C1–C4": 1.55, "C4–H5": 1.1, "C4–C6": 1.55, "C6–H7": 1.1, "C6–H8": 1.1}, "bader_charge_e": -1.62, "bader_charges_e": {"C1": -0.61, "H2": 0.01, "H3": 0.01, "C4": -0.46, "H5": 0.01, "C6": -0.61, "H7": 0.01, "H8": 0.01}, "work_function_eV": {"clean": 4.74, "with_it": 4.39}, "largest_move_of_a_slab_atom_Å": 0.44, "poses_and_their_eV_above_it_on_the_structures_mesh": [["C to 1 Si (×2)", 0.0], ["C to 1 Si (×3)", 0.0], ["C to 1 Si", 0.05], ["C to 1 Si (×2); C to 1 Ni", 0.36]], "structure_Å": "C1 0.00 0.00 1.80; H2 0.93 -0.44 2.18; H3 -0.82 -0.31 2.48; C4 0.11 1.55 1.78; H5 0.65 1.86 2.69; C6 -1.29 2.24 1.80; H7 -1.96 1.69 2.48; H8 -1.20 3.27 2.17; Si(s) -0.28 -0.80 0.05; Si(s) 1.28 2.23 0.23; Si(s) -2.12 2.38 0.05"}, "run_times": ["a search for a fragment's poses with the learned potential PET-MAD (116 atoms): 493 s on 16 vCPUs (AMD EPYC).", "relaxations with a learned potential, and not DFT (116 atoms): 17 s on one shared H100.", "rev-vdW-DF2 relaxation of a slab, 6 runs (108 to 116 atoms): 33 to 317 s each on 16 vCPUs (AMD EPYC, Intel Xeon).", "rev-vdW-DF2 single point on a slab, with a search for lower electronic states, 4 runs (108 to 116 atoms): 26 to 359 s each on 16 vCPUs (AMD EPYC).", "r²SCAN+rVV10 single point on a slab, with a search for lower electronic states, 2 runs (108 to 116 atoms): 128 to 259 s each on 16 vCPUs (AMD EPYC).", "optB88-vdW single point on a slab, with a search for lower electronic states, 2 runs (108 to 116 atoms): 47 to 56 s each on 16 vCPUs (AMD EPYC).", "RPBE single point on a slab, with a search for lower electronic states, 2 runs (108 to 116 atoms): 45 to 53 s each on 16 vCPUs (AMD EPYC).", "rev-vdW-DF2 force constants of an adsorbate by finite differences in the DFT code, 2 runs (116 atoms): 366 to 443 s each on 16 vCPUs (AMD EPYC)."]}